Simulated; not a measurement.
{"material": "amorphous Al₃₉B₃₂Si₂₉ oxynitride with 49% N", "nominal_atomic_percent": {"Al": 16.8, "B": 13.79, "N": 27.89, "O": 29.03, "Si": 12.49}, "how_its_cells_were_made": "The learned potential PET-MAD-S 1.6 cooled 6 melts of about 101 atoms (starting temperature 3800 to 4300 K) at 100 to 120 K/ps, with its pressure corrected to DFT's, to 45% of their starting temperature, and then to 300 K in a few ps. VASP, in r²SCAN+rVV10 without spin, then relaxed each glass's atoms and volume at 0 K. Springs kept the hot anions from pairing. So fast a quench leaves more disorder than a real glass has, and the composition may really crystallise or unmix.", "caution": "Some of these results are doubtful; see the notes after them.", "cell": "Number 3 of 6. One cell's values scatter about the glass's.", "atoms_in_the_cell": {"Al": 17, "B": 14, "N": 29, "O": 29, "Si": 13}, "structure": {"method": "A learned potential's quench, last relaxed in r²SCAN+rVV10 by our DFT code.", "cubic_cell_side_angstrom": 10.337, "positions_angstrom": {"Al": [[9.41, 6.78, 5.44], [4.37, 1.34, 1.22], [7.04, 6.26, 3.71], [7.85, 7.65, 9.06], [9.62, 1.64, 5.37], [9.04, 4.94, 1.86], [6.63, 5.78, 6.8], [7.27, 2.66, 7.5], [2.87, 1.99, 4.23], [3.26, 2.64, 9.23], [9.02, 0.35, 9.78], [4.91, 7.98, 4.48], [0.42, 6.77, 0.17], [1.56, 9.49, 10.16], [5.5, 8.57, 7.37], [6.79, 0.02, 5.0], [5.92, 3.08, 3.54]], "B": [[4.85, 4.22, 8.3], [1.27, 6.1, 6.96], [2.72, 8.15, 8.0], [1.96, 7.44, 4.52], [9.07, 9.45, 6.05], [3.94, 10.11, 9.06], [8.44, 4.32, 4.92], [2.38, 0.22, 2.27], [2.32, 4.55, 5.07], [4.13, 5.15, 0.34], [1.18, 1.72, 0.55], [6.34, 8.78, 2.44], [0.96, 2.4, 7.5], [7.9, 5.03, 9.52]], "N": [[8.68, 4.24, 0.09], [10.26, 5.69, 6.64], [9.49, 8.34, 6.63], [5.35, 2.92, 7.83], [9.14, 4.32, 3.67], [10.11, 1.67, 3.53], [6.62, 9.99, 3.16], [0.7, 7.11, 4.25], [5.26, 9.63, 8.82], [4.18, 4.25, 9.56], [4.19, 2.59, 2.84], [1.21, 0.46, 1.3], [2.21, 2.66, 0.47], [5.87, 7.53, 3.01], [1.51, 7.42, 7.69], [0.03, 3.41, 8.14], [1.56, 3.43, 4.55], [3.21, 7.61, 4.93], [6.49, 8.5, 0.97], [3.21, 4.94, 1.5], [2.38, 5.4, 6.31], [2.77, 9.35, 8.78], [9.55, 7.22, 9.22], [7.82, 4.65, 8.06], [7.75, 5.55, 5.32], [6.1, 0.88, 0.72], [8.67, 3.24, 5.96], [8.72, 0.47, 1.3], [8.57, 0.13, 5.41]], "O": [[8.59, 7.43, 3.9], [4.96, 5.31, 7.43], [8.29, 1.87, 8.86], [5.73, 3.41, 5.22], [6.43, 1.27, 6.3], [3.54, 10.2, 1.7], [1.15, 5.23, 10.18], [3.79, 1.01, 9.74], [2.25, 0.51, 3.57], [4.96, 6.22, 0.53], [0.49, 1.5, 6.6], [5.6, 4.76, 3.02], [1.48, 8.02, 0.62], [5.66, 9.13, 5.66], [0.52, 3.99, 1.99], [9.91, 6.6, 1.77], [3.91, 7.62, 7.42], [7.21, 6.21, 9.94], [2.25, 2.43, 7.88], [0.09, 9.7, 9.01], [3.42, 4.89, 4.3], [5.35, 6.56, 5.55], [7.22, 2.2, 2.91], [3.81, 1.65, 5.66], [10.19, 9.22, 2.87], [10.31, 1.83, 10.19], [7.48, 5.88, 2.0], [6.83, 7.42, 7.62], [7.76, 9.49, 9.3]], "Si": [[3.84, 6.36, 6.23], [1.78, 4.25, 0.91], [9.41, 3.02, 9.46], [6.33, 6.77, 1.15], [7.22, 0.84, 2.02], [10.04, 0.42, 2.36], [6.3, 9.8, 10.14], [0.21, 3.32, 3.5], [10.34, 8.19, 8.12], [4.01, 4.36, 2.85], [9.98, 7.65, 3.05], [5.12, 2.32, 6.25], [9.38, 4.37, 7.17]]}}, "density": {"method": "The volume that VASP's r²SCAN+rVV10 gave after the learned potential's quench.", "known_error": "It was 4% from the measured density (root mean square) in 45 oxide glasses and dense films.", "g_per_cm3": 2.77}, "thermal_conductivity": {"method": "Calculated by the harmonic theory of Allen and Feldman, in r²SCAN+rVV10 without spin, by our plane-wave PAW DFT code. That relaxed the cell's atoms again at its volume, to 0.003 eV/Å, and found its force constants by perturbation theory, at 500 eV and Γ. They were interpolated to 4×4×4 wavevectors, with the long-ranged forces of the Born charges. A mode's diffusivity sums its couplings to the others by the heat flux, and we gave that sum's delta function a Gaussian's standard deviation of 1.7 meV, which is four spacings of the lower half of the modes. The modes have Bose–Einstein statistics, and the structure is frozen at every temperature. Anharmonicity, the long free paths of sound waves, any electrons' heat and a film's interfaces are left out.", "known_error": "It usually reads low, and it failed its check on films. For about 55 bulk oxide glasses at room temperature, it gave a median 0.8 of the measured value, and 0.65 to 1.1 for eight in ten. About a quarter of those were measured as diffusivities, which we multiplied by our own heat capacities. For 19 oxide and nitride films the median was 0.8 too, but that range was 0.5 to 1.6, and it predicted the changes between one laboratory's films no better than assuming none. In–Zn and In–Ga–Zn oxides read 0.45 to 0.75, and no oxide of Hf or Zr could be checked. Other temperatures are nearly unchecked, and the cold values can be much lower still, as Si₃N₄'s was at 100 K.", "at_300_k_w_per_m_k": 1.2, "along_x_y_and_z_at_300_k_w_per_m_k": [1.17, 1.17, 1.25], "by_temperature_w_per_m_k": {"100 K": 0.476, "150 K": 0.739, "200 K": 0.938, "250 K": 1.09, "300 K": 1.2, "400 K": 1.35, "500 K": 1.44, "600 K": 1.49}}, "dielectric_response": {"method": "Perturbation theory in r²SCAN+rVV10 by our DFT code, on a shifted 2×2×2 mesh, with the ions' part from the harmonic modes at Γ. One soft mode can dominate that part in a cell.", "known_error": "These weren't themselves checked against measurements. In 356 oxide cells both constants were a median 2% above those of a method in VASP, whose static constant erred by about 25% against measured oxides. That one was 1.6 to 1.8 times too high for five of nine films with much La or Zr, and only 0.4 to 0.6 of the four highest measured constants, those of Nb₂O₅, SrTa₂O₆, LaLuO₃ and a bismuth borate.", "electronic_dielectric_constant": 3.28, "static_dielectric_constant": 8.48, "mean_born_charges_e": {"Al": 2.85, "B": 2.03, "N": -2.2, "O": -1.92, "Si": 3.27}}, "notes_on_the_results": {"caution": ["In this cell, as last relaxed in r²SCAN+rVV10 by our DFT code, boron has only two neighbours within 2 Å at 2 of 14 sites. The learned potential's fast quench often leaves such atoms, which a real glass needn't have. In r²SCAN+rVV10, cells with them typically have a harmonic mode at 1,800 to 2,100 cm⁻¹, which cells without them lack."]}, "run_times": ["r²SCAN+rVV10 relaxation, perturbation theory with a field and Allen–Feldman sums in our DFT code (102 atoms): 324 s on 16 vCPUs (AMD EPYC)."]}